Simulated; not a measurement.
{"formula": "Na2CaZrSi2O7F2", "space_group": "P2_1/c", "property": "point defect", "of": {"defect": "Zr vacancy"}, "method": {"name": "r²SCAN supercell at one k-point, searched from several starting structures in PBEsol, corrected for its size, and set against HSE06's band edges", "program": "VASP 6.6.1, with our DFT code for the band edges and the permittivity, and pydefect 0.10.1 for the correction"}, "notes": ["Charges from +4 to −4 were calculated, in a supercell of 120 atoms whose images lie 12.4 Å apart. There, at one mean-value k-point, away from Γ, VASP relaxed 95 defect structures with PBEsol, and then, with r²SCAN, the best at each charge that the defect held. A relaxation stops, often at its first step in the second functional, once it is predicted to gain under 4 meV more in the first or 8 meV in the second, and that gain is counted. One that runs out of steps may have up to 50 meV left. The size correction (after Kumagai and Oba) uses a static permittivity of 7.4 to 13.1 by axis.", "Only the nearest neighbours are listed, so longer bonds may be left out.", "The remaining notes are on the crystal's structure and ground state.", "The gap in r²SCAN is typically 20 to 30% too narrow, by our tests."], "caution": "Some of these results are doubtful; see the notes after them.", "structure": {"cell": {"a": 7.276, "b": 10.495, "c": 10.018, "beta": 89.93}, "sites": [["Na", "4e", 0.1139, 0.0743, 0.1182], ["Na", "4e", 0.3721, 0.5648, 0.3781], ["Ca", "4e", 0.1278, 0.7017, 0.1076], ["Zr", "4e", 0.3735, 0.197, 0.3892], ["Si", "4e", 0.097, 0.1193, 0.6697], ["Si", "4e", 0.3457, 0.6203, 0.8345], ["O", "4e", 0.1253, 0.6507, 0.8382], ["O", "4e", 0.1343, 0.5194, 0.226], ["O", "4e", 0.1625, 0.143, 0.5156], ["O", "4e", 0.1666, 0.2363, 0.7648], ["O", "4e", 0.381, 0.0245, 0.2861], ["O", "4e", 0.4126, 0.6464, 0.9859], ["O", "4e", 0.4221, 0.7285, 0.7333], ["F", "4e", 0.1331, 0.611, 0.5168], ["F", "4e", 0.3742, 0.1267, 0.9879]], "relaxed_in": "r²SCAN", "starting_structure": "a measured one from the Crystallography Open Database"}, "values": {"stable_charges": null, "transition_levels": null, "formation_energy_with_fermi_level_at_valence_band_top_eV": null, "formation_energy_with_fermi_level_in_mid_gap_eV": null}, "ground_state": {"method": "r²SCAN", "program": "our DFT code", "energy_above_hull_meV_per_atom": 0, "magnetic_order": "none"}, "notes_on_the_results": {"notes": ["The band edges are HSE06's, by our DFT code, 6.7 eV apart. Aligned by the mean electrostatic potential, HSE06's valence-band top lies 0.81 eV below r²SCAN's, and its conduction-band bottom 0.40 eV above r²SCAN's, whose gap is 5.53 eV with the supercell's settings. Unless it is said below, a deep level stays put while those edges move, so its depth changes by that edge's shift.", "The defect's levels aren't settled, since at a charge of 0 and −1 a run didn't finish or didn't settle.", "The study goes on without counting those runs of the defect, so none of the numbers below is settled. That leaves no calculated state at a charge of −1, though one there may be stable. It may lie far lower, so any formation energy below may be far too high, and any charge beyond those that were calculated is a guess. As the Fermi level rises through the gap, the defect's charge goes from +3 to +1, then 0, then −3, then −4. (+3/+1) lies 0.97 eV above the valence-band top and 5.76 eV below the conduction-band bottom. It takes more than one electron at once, but there the charge +2 lies 0.10 eV higher, so near that a negative U isn't shown. (+1/0) lies 1.98 eV above the valence-band top and 4.75 eV below the conduction-band bottom. (0/−3) isn't settled: at a charge of −1, a state that holds its hole may be missing. The charge of 0 may not be stable at all, since the state at a charge of −1 may lie lower. (−3/−4) lies 2.94 eV above the valence-band top and 3.79 eV below the conduction-band bottom.", "At a charge of −4, its 5 nearest O (at first 2.08 Å away) move by 0.2 to 0.6 Å outwards, and its nearest F (at first 2.10 Å away) moves about 0.4 Å outwards. At a charge of −3, with one unpaired electron and 73% of the atoms' spin on four O, its 5 nearest O (at first 2.08 Å away) move by up to 0.6 Å outwards, and its nearest F (at first 2.10 Å away) moves about 0.35 Å outwards. At a charge of 0, one O atom nearby moves 2.0 Å, into the empty site, and then has 2 O at 1.46 Å. At a charge of +1, with one unpaired electron and 91% of the atoms' spin on three O, one O atom nearby moves 1.5 Å towards the site, and then has 1 O at 1.20 Å, while one other O atom moves 1.1 Å towards the site. At a charge of +3, with one unpaired electron and 64% of the atoms' spin on one O, one O atom nearby moves 2.1 Å, into the empty site, and then has 1 O at 1.25 Å, while one other O atom moves 1.5 Å towards the site.", "Formation energy, not settled: 6.33 eV with the Fermi level in mid-gap (5.08 eV at the valence-band top and −7.14 eV at the conduction-band bottom), under the conditions of growth that favour the defect most, with a chemical potential, counted from the element at 0 K, of −9.32 eV for Zr, in equilibrium with O₂ gas at 1000 K and 1 bar, solid NaF from the Materials Project and solid NaCa₂Si₄O₁₀F from the Materials Project. Under the conditions that favour it least, it costs 7.41 eV more. Where the energy is below zero, the defect would form until it had moved the Fermi level.", "At a charge of −3 the defect can capture an electron from the conduction-band bottom, which frees 3.79 eV. Its luminescence isn't settled, since its levels aren't, so these numbers are only for information. The atoms then move, by 6.0 amu^½ Å in mass-weighted distance, and give 0.68 eV to phonons, so the emission peaks at 3.12 eV. Of that relaxation, 0.41 eV is the correction for the cell's size, mostly for the ions' polarisation beyond it. The motion and its forces are only those within the cell. By the forces that set off that motion, the phonons' mean energy is 99 meV, and so the Huang–Rhys factor is 6.8. That makes the band 0.61 eV wide at half its height in the cold, and 0.63 eV at 300 K. The two states' parabolas cross 3.6 eV up, which is the classical barrier to capture without light. Any error in HSE06's gap passes into these energies.", "At a charge of +2 and 0 at least one starting structure didn't settle, or rearranged the whole cell, and is left out. At a charge of −2 or above, the vacancy's holes can bond the anions around it in many ways. So further starting structures brought those anions together, or moved one towards the empty site. The most promising new structures, if any, were also relaxed in r²SCAN, and count where it finds them clearly lower. A still lower one isn't ruled out. Not every starting structure settled in the search for a distortion that traps a hole at a charge of −4, so a lower state at a charge of −3 may have been missed.", "These further numbers aren't settled. By r²SCAN's own states, at +4, +3, +2, +1, 0, −2, −3 and −4, (0/−3) lies 2.62 eV above the valence-band top. At a charge of −3 the search for a trapped hole found one that is bound by 3.91 eV, but without the hole that structure relaxes in PBEsol to 0.11 eV below the counted one at −4. The distortion that traps the hole costs 1.54 eV, so that its light would peak at 1.29 eV."], "on_the_method": {"known_error": "This sort of defect wasn't checked systematically, but donors' levels deeper than 0.1 eV were 0.4 eV from measured ones on average, and anion vacancies' 0.6 eV; formation energies were 0.5 eV off for Schottky and Frenkel pairs, nearly all in halides, and a like calculation of neutral oxygen vacancies was 0.8 eV off."}}, "run_times": {"this_property": ["Our DFT code, r²SCAN single point (60 atoms, 16 k-points): 8 s on 16 vCPUs (AMD EPYC).", "Our DFT code, HSE06 single point with band energies (60 atoms, 12 k-points, bands at 3 k-points): 5.2 min on 32 vCPUs (Intel Xeon).", "Our DFT code, r²SCAN single point with band energies (60 atoms, 36 k-points, bands at 4 k-points): 39 s on 16 vCPUs (Intel Xeon).", "Our DFT code, r²SCAN DFPT Γ-point phonons, permittivity and Born charges with their ground state (60 atoms, 16 k-points, further k-points of its own for the field's response): 7.2 min on 16 vCPUs (Intel Xeon).", "pydefect, finite-size charge corrections, 96 runs: 2 to 5 s each on 4 vCPUs, summing to 4.3 min.", "Its runs, timed or not, include those on the perfect crystal, and any on an element, but not those behind its hull of competing phases."]}}